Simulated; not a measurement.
{"series": "Capture at the levels of Bi_Si in β-Si₃N₄", "what_changes": "the charge", "about": "These values are gathered from the members' own records, and the series may have further members that aren't given here. A pair of members is compared in the methods that have both. The methods disagree on it if two put it in opposite orders, each by more than any stated margin, and it's otherwise too close to tell if one is within that margin. Signs are counted likewise. A percentage is null where the mean size is within the margin. Agreement between methods doesn't show that they're right.", "quantities": [{"quantity": "the level above the valence band, in eV", "methods_and_checks": ["DFT, in supercells of 120 to 224 sites, with the screened hybrid HSE06, r²SCAN with 1/ε∞ of exact exchange (DD-r²SCAN), the middle-range hybrid HISS and plain r²SCAN. Each has its own band edges and its own curves, along the line between the two charges' minima. A small v is a vacancy. HSE06's levels passed their lab check, missing 55 measured ones, mostly in Si, Ge and GaN, by 0.13 eV on average (10% of the gap), while HISS's and r²SCAN's failed it. HSE06's differences within a host missed by 0.14 eV, nearly their own mean size, its only three in oxides were about 0.4 eV too shallow, and no gate oxide or silicon nitride was checked."], "members": [{"member": "(+1/0)", "note": "0 is never the stable charge.", "HSE06": 2.16, "DD-r²SCAN": 2.67, "HISS": 2.75, "r²SCAN": 1.44}, {"member": "(-1/-2)", "note": "Its own record has further notes. In Bi_Si(-1), Bi has left its site. In Bi_Si(-2), Bi has left its site.", "HSE06": 4.85, "DD-r²SCAN": 5.41, "HISS": 5.47, "r²SCAN": 4.16}, {"member": "(-2/-3)", "note": "Its own record has further notes. In Bi_Si(-2), Bi has left its site. In Bi_Si(-3), Bi has left its site.", "HSE06": 5.1, "DD-r²SCAN": 5.82, "HISS": 5.76, "r²SCAN": 4.56}], "agreement": {"margin": 0.03, "all methods": {"on_each_member's_sign": {"disagree": 0}, "on_each_pair's_order": {"disagree": 0}}, "DD-r²SCAN against HSE06": {"on_each_member's_sign": {"disagree": 0}, "on_each_pair's_order": {"disagree": 0}, "mean_difference": 0.597, "mean_absolute_difference_as_percent_of_the_mean_size": 14.8, "mean_absolute_difference_in_changes_between_members_as_percent_of_their_mean_size": 7.1}, "HISS against HSE06": {"on_each_member's_sign": {"disagree": 0}, "on_each_pair's_order": {"disagree": 0}, "mean_difference": 0.623, "mean_absolute_difference_as_percent_of_the_mean_size": 15.4, "mean_absolute_difference_in_changes_between_members_as_percent_of_their_mean_size": 2.4}, "r²SCAN against HSE06": {"on_each_member's_sign": {"disagree": 0}, "on_each_pair's_order": {"disagree": 0}, "mean_difference": -0.65, "mean_absolute_difference_as_percent_of_the_mean_size": 16.1, "mean_absolute_difference_in_changes_between_members_as_percent_of_their_mean_size": 6.1}}}, {"quantity": "the mean of the two charges' relaxation energies, in eV", "methods_and_checks": ["DFT, in supercells of 120 to 224 sites, with the screened hybrid HSE06, r²SCAN with 1/ε∞ of exact exchange (DD-r²SCAN), the middle-range hybrid HISS and plain r²SCAN. Each has its own band edges and its own curves, along the line between the two charges' minima. A small v is a vacancy. These missed their lab check: 20 in HSE06, mostly in GaN, were too large by 0.17 eV on average (53% of their mean), as an offset and not a factor, though changes within a host were good to 28%."], "members": [{"member": "(+1/0)", "note": "0 is never the stable charge.", "HSE06": 0.88, "DD-r²SCAN": 0.92, "HISS": 0.99, "r²SCAN": 0.8}, {"member": "(-1/-2)", "note": "Its own record has further notes. In Bi_Si(-1), Bi has left its site. In Bi_Si(-2), Bi has left its site.", "HSE06": 1.01, "DD-r²SCAN": 1.08, "HISS": 1.1, "r²SCAN": 0.98}, {"member": "(-2/-3)", "note": "Its own record has further notes. In Bi_Si(-2), Bi has left its site. In Bi_Si(-3), Bi has left its site.", "HSE06": 1.18, "DD-r²SCAN": 1.22, "HISS": 1.24, "r²SCAN": 1.14}], "agreement": {"margin": 0.03, "all methods": {"on_each_member's_sign": {"disagree": 0}, "on_each_pair's_order": {"disagree": 0}}, "DD-r²SCAN against HSE06": {"on_each_member's_sign": {"disagree": 0}, "on_each_pair's_order": {"disagree": 0}, "mean_difference": 0.05, "mean_absolute_difference_as_percent_of_the_mean_size": 4.9, "mean_absolute_difference_in_changes_between_members_as_percent_of_their_mean_size": 10.0}, "HISS against HSE06": {"on_each_member's_sign": {"disagree": 0}, "on_each_pair's_order": {"disagree": 0}, "mean_difference": 0.0867, "mean_absolute_difference_as_percent_of_the_mean_size": 8.5, "mean_absolute_difference_in_changes_between_members_as_percent_of_their_mean_size": 16.7}, "r²SCAN against HSE06": {"on_each_member's_sign": {"disagree": 0}, "on_each_pair's_order": {"disagree": 0}, "mean_difference": -0.05, "mean_absolute_difference_as_percent_of_the_mean_size": 4.9, "mean_absolute_difference_in_changes_between_members_as_percent_of_their_mean_size": 16.7}}}, {"quantity": "the classical barrier to capturing an electron, in eV, where the level is in the gap and the curves give one under 2.5", "methods_and_checks": ["DFT, in supercells of 120 to 224 sites, with the screened hybrid HSE06, r²SCAN with 1/ε∞ of exact exchange (DD-r²SCAN), the middle-range hybrid HISS and plain r²SCAN. Each has its own band edges and its own curves, along the line between the two charges' minima. A small v is a vacancy. These missed their lab check: half of 16 in HSE06 were 0.12 to 2.3 eV where the measured activation energy is under 0.09, so a high one doesn't show that the real capture is slow."], "members": [{"member": "(+1/0)", "note": "0 is never the stable charge."}, {"member": "(-1/-2)", "note": "Its own record has further notes. In Bi_Si(-1), Bi has left its site. In Bi_Si(-2), Bi has left its site.", "HSE06": 0.0, "DD-r²SCAN": 0.06, "HISS": 0.0, "r²SCAN": 0.01}, {"member": "(-2/-3)", "note": "Its own record has further notes. In Bi_Si(-2), Bi has left its site. In Bi_Si(-3), Bi has left its site.", "HSE06": 0.05, "DD-r²SCAN": 0.02, "HISS": 0.01}]}]}